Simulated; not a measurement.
{"formula": "MnAu2Br6", "space_group": "C2/c", "property": "Bader charges", "method": {"name": "r²SCAN+U+rVV10 (U = 1.7 eV on Mn), with Bader's analysis of the density", "program": "our DFT code", "known_error": "In our tests on over 100 crystals, our DFT code's and VASP's mean charges of an element differed by 0.01 e in the median, and by about 0.3 e at most, in perchlorates, where our DFT code's match a calculation with all the electrons."}, "notes": ["Sites are numbered by element in the order of the structure's list, and are given only where an element's atoms differ by 0.05 e or more.", "A Bader charge is not an oxidation state: in a salt it's usually smaller, and in an alloy it also counts how the atoms share the space.", "Our own script averages the atoms' charges, and gives any maximum of the density on a bond between two like atoms of a non-metal or metalloid to those atoms.", "Electrons between the atoms, as in an electride, count as an atom's unless the density has a maximum there.", "The values leave out spin–orbit coupling.", "The remaining notes are on the crystal's structure and ground state.", "r²SCAN+U+rVV10 can choose the wrong magnetic order, or give one to a crystal that really has none."], "caution": "The crystal's structure or ground state is in some doubt; see the notes after the results.", "structure": {"cell": {"a": 10.894, "b": 13.291, "c": 7.111, "beta": 100.37}, "sites": [["Mn", "4e", 0, 0.0912, 0.25], ["Au", "8f", 0.1244, 0.4902, 0.2857], ["Br", "8f", 0.1367, 0.0589, 0.6645], ["Br", "8f", 0.133, 0.2146, 0.1259], ["Br", "8f", 0.1086, 0.373, 0.5488]], "relaxed_in": "r²SCAN+U+rVV10 (U = 1.7 eV on Mn)", "starting_structure": "a calculated one from the Alexandria database"}, "values": {"mean_charges_e": {"Mn": 1.36, "Au": 0.39, "Br": -0.36}, "charges_of_unlike_sites_e": {"Br1": -0.44, "Br2": -0.52, "Br3": -0.1}, "mean_basin_volumes_Å3": {"Mn": 12.7, "Au": 22.9, "Br": 32.3}}, "ground_state": {"method": "r²SCAN+U+rVV10", "program": "our DFT code", "energy_above_hull_meV_per_atom": 132, "magnetic_order": "ferromagnetic", "kind_of_order_is_decided_in_this_method": false}, "notes_on_the_results": {"notes": ["The remaining notes are on the crystal's structure and ground state.", "The crystal's relaxation moved far from the starting structure.", "The magnetic order is undecided, since the lowest states are too close to rank with confidence.", "The crystal comes out as a metal with its U, which suits insulators: a U favours moments, and an order of charges or orbitals that would open a gap can be missed."]}, "run_times": {"this_property": ["Our DFT code, r²SCAN+U+rVV10 single point with Bader charges (18 atoms, 192 k-points, spin-polarised): 5.1 min on 16 vCPUs (Intel Xeon)."]}}